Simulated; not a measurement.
{"formula": "La2Ir3AuSi4", "space_group": "P-4m2", "property": "optical response and colour of a metal", "method": {"name": "r²SCAN", "program": "dft", "known_error": "In our tests on 21 metals, its reflectance near 633 nm missed the measured one by 4 percentage points in the median, but by 19 to 28 in copper, TiN and AuAl₂, and in an earlier test by 38 in VN."}, "notes": ["The spectrum is that of independent particles, without local fields or spin–orbit coupling. The free electrons' damping isn't calculated, but taken as 0.1 eV. The transitions between bands are smeared by 0.1 eV, and their lifetimes, which would smooth peaks and dips, are left out.", "A reflectance is a flat surface's at normal incidence, and the colour is that of its mirror reflection in daylight. They and ε are means over polarisations. The film is free-standing and has that mean ε, and the sunlight is AM1.5G. The sphere is far smaller than the wavelength, and a value for a range is a mean over photon energy. The dip is the lowest clear local minimum from 390 to 750 nm, and its place is only rough.", "r²SCAN misplaces the f levels of La, so the transitions from or to them are unreliable.", "The lowest plasmon is taken as the first energy at which ε₁ rises through zero with an ε₂ under 2, or under 5 if that zero is sharp. The strongest peak of energy loss can lie far higher. Over 8 eV ε₁ often grazes zero, so the plasmon can be many eV wide, and another zero could have counted. Its energy hasn't been tested against measurement."], "structure": {"cell": {"a": 4.267, "c": 9.962}, "sites": [["La", "2g", 0, 0.5, 0.2598], ["Ir", "1a", 0, 0, 0], ["Ir", "2g", 0, 0.5, 0.6218], ["Au", "1b", 0.5, 0.5, 0], ["Si", "1c", 0.5, 0.5, 0.5], ["Si", "1d", 0, 0, 0.5], ["Si", "2g", 0, 0.5, 0.8627]], "relaxed_in": "r²SCAN", "starting_structure": "a calculated one from the Alexandria database"}, "values": {"unscreened_plasma_energy_of_free_electrons_eV": 4.14, "least_unscreened_plasma_energy_over_polarisations_eV": 2.02, "polarisation_of_plasmon_and_onset": "across c", "lowest_plasmon_eV": 16.14, "interband_onset_eV": null, "reflectance_percent": {"450 nm": 35, "550 nm": 45, "633 nm": 50, "650 nm": 52}, "permittivity_at_633_nm": {"ε1": -3.3, "ε2": 11}, "dip_in_reflectance": {"wavelength_nm": 450, "reflectance_percent": 35}, "interband_ε2": {"0.5 eV": 74, "0.75 eV": 56, "1 eV": 34, "1.25 eV": 27, "1.5 eV": 22, "2 eV": 11, "3 eV": 10, "5 eV": 9.7}, "plasmonic_quality_−ε1/ε2_at_633_nm": 0.3, "colour_CIELAB": {"L*": 73, "a*": 3, "b*": 11, "C*": 11}, "sunlight_absorbed_by_an_opaque_piece_percent": 42, "daylight_through_a_10_nm_film_percent": 40, "width_of_hyperbolic_range_eV": 0.0, "absorption_of_a_small_sphere_in_water_um2_per_um3": {"400 to 700 nm": 21, "700 to 1350 nm": 5.8}, "mean_interband_ε2_from_800_to_2500_nm": 40}, "ground_state": {"method": "r²SCAN", "program": "dft", "energy_above_hull_meV_per_atom": 71, "magnetic_order": "none"}, "notes_on_the_results": {"notes": ["The free electrons' plasma energy is 4.14 eV (4.9 across c and 2.0 along c). The plasmon is given for light polarised across c, where the crystal conducts best. That polarisation's ε₁ first rises through zero at 2.31 eV, but with an ε₂ of 8.9 that is too damped to count as a plasmon. The lowest zero that is sharp, or has little loss, is the plasmon at 16.14 eV.", "Up to 8 eV, the mean ε₂ of the transitions between bands has local peaks of 11 at 3.2 eV and 9.7 at 5.0 eV. For light polarised across c, the ε₂ of the transitions between bands is already over 1 at 0.3 eV, the lowest energy that is looked at, so no onset is given. A clear window, in which it stays under 1 just above the plasmon, is looked for only where the plasmon lies under 5 eV.", "At 633 nm, by axis, ε is −1.8 + 9.6i across c and −6.3 + 14i along c. Depending on the polarisation, it reflects 46% across c and 59% along c, a contrast of 13 points.", "Between 0.5 and 5 eV, a small sphere of it in water absorbs with its most prominent peak at 2.40 eV, where its cross-section for each volume is 25 μm² per μm³ and ε is −1.7 + 9.5i for the polarisation that absorbs most. By 5 eV that cross-section has risen further, to 40. The sphere's plasmon needs ε₁ near −3.5 and a small ε₂.", "From 6.55 eV to 7.63 eV, ε₁ is negative for one polarisation and positive for another, and that is the widest of several such stretches. But to count as hyperbolic it has to be larger in size than ε₂ in both, and no such range is 0.05 eV wide. Within that stretch it comes nearest at 7.38 eV, where ε is 0.76 + 7.5i across c and −0.66 + 6.5i along c."]}, "run_times": {"this_property": ["r²SCAN single point with independent-particle optics (10 atoms, 294 k-points, 147-point k-mesh for the optics, 150 bands, k·p interpolation between the k-points): 1.7 min on 4 vCPUs (AMD EPYC)."]}}